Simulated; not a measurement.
{"formula": "Ca2Bi2O7", "space_group": "Imma", "property": "barrier to an ion's migration", "of": {"ion": "Ca", "charge": 2, "mechanism": "vacancy", "path": "the easiest"}, "method": {"name": "HSE06 in a supercell, on paths from nudged elastic bands in the learned potential PET-MAD", "program": "The DFT code, with UPET 0.3.1 and ASE 3.30 for the paths", "known_error": "In our tests on 21 barriers of charged defects in insulators, nearly all of them vacancies, HSE06 missed the measured one by 0.16 eV on average and was too low in 17, where r²SCAN missed by 0.13 eV."}, "notes": ["The barrier is the least energy, above the lowest form of one isolated vacancy, at which the hops that were found join into an endless path. The energy to make the vacancy, its binding to other defects, and zero-point motion are left out.", "The supercell has 88 atoms and repeats every 10.8 Å, with the crystal's lattice held. The vacancy is made by removing Ca²⁺, against a uniform background charge, so no polaron goes with it. The lattice is r²SCAN's, and HSE06's own could give another barrier. The potential has no notion of charge, so its own energies may be those of another charge.", "The potential's own figures and the size corrections come from structures that the learned potential PET-MAD relaxed and DFT didn't. The potential was trained on r²SCAN, and has no notion of charge.", "Each energy has its own size correction, for the strain between the defect and its periodic copies, which the potential finds in a cell of 176 atoms. By a sum over point charges, the charge's interaction with its copies makes the barrier too high by about 0.6 eV divided by the static permittivity, which wasn't calculated.", "HSE06 samples the supercell's whole zone with one special k-point.", "An element's sites are numbered in the order in which the structure lists them.", "The search follows a limited number of forms and hops, and can miss a lower path.", "Fixed settings of the search for hops, unless a run says otherwise: BFGS relaxes the defect's forms to 0.015 eV/Å or for 150 steps, whichever comes first. Each hop is first relaxed halfway along, in up to 5 of the roomiest ways past the atoms in between. Only hops that may bear on a barrier, and a few more, get a band, by one of those ways. Another way gets one only if its middle lies below that band's top, so a lower way can be missed. A band starts with 5 to 9 images between its ends, and has springs of 1 eV/Å² and the improved tangent. FIRE moves it to 0.3 eV/Å or for 25 steps, and then, with its top image climbing and looser limits for the others, to 0.04 eV/Å or for 80 steps. A band that passes a resting place is split there. A top image that hasn't settled is then moved on its own, by BFGS. A hop is given up if its ends relax to other places, if over 0.12 eV/Å is left on its top image, or if an atom jumps over 2.2 Å between images. In a larger cell BFGS relaxes each form and saddle to 0.01 eV/Å or for 110 steps, with a saddle kept from moving along its unstable mode, or along its band if none is found. It counts as lost there if its fastest atom's distance to one of its 4 nearest neighbours changes by over 0.3 Å. Any band still running 120 minutes into the search is stopped, and so is any relaxation at 180 minutes.", "Fixed settings of the denser bands in PET-MAD: up to 12 hops that still have no saddle, and may decide the easiest path or the barrier that was asked for, get such bands from two starts, and keep the lower. Those have 7 to 35 images between their ends, whatever number the run has set, and springs of 5 eV/Å². FIRE moves them whole for up to 250 steps, and only then do their top images climb, by BFGS. They are given up 220 minutes into the search, and in this potential the search's other two limits on time are 180 minutes longer than usual.", "Fixed settings of DFT's correction of a hop: it takes up to 10 quasi-Newton steps, which start from the potential's force constants and move no atom over 0.2 Å. They end once the next is predicted to change the energy by under 0.02 eV, or 0.06 after the last that is allowed, and that change is added. A saddle whose first forces reach 0.15 eV/Å (rms) is also tested by a step off it, if any step is left. HSE06 takes its own such steps after the semilocal functional's, from that one's geometry and force constants wherever it has settled the cell.", "The values leave out spin–orbit coupling."], "caution": "Some of these results are doubtful; see the notes after them.", "values": {"barrier_eV": 1.36, "path_crosses_the_crystal": "in all three directions", "hops_calculated_in_DFT": [{"between": "Ca2 and Ca1", "length_Å": 3.79, "direction": "along ⟨111⟩", "saddle_above_the_lowest_form_eV": 1.36}, {"between": "Ca2 and Ca2", "length_Å": 3.83, "direction": "along a", "saddle_above_the_lowest_form_eV": 1.44}], "neighbours_of_the_moving_ion": {"at_the_limiting_saddle": "4 O at 2.16 to 2.48 Å, 1 more O at 2.73 Å and 3 Bi at 3.11 to 3.55 Å", "nearest_other_atom_there": "O at 3.28 Å", "nearest_O_there_had_they_not_moved": "1.57 to 2.71 Å", "nearest_O_when_it_is_on_its_lattice_site": "6 at 2.27 to 2.53 Å"}, "size_correction_in_the_barrier_eV": -0.03, "by_the_learned_potential_alone": {"barrier_eV": 1.49, "energies_along_the_limiting_hop_without_size_correction_eV": [0.0, 0.21, 0.74, 1.31, 1.52, 1.38, 0.95, 0.5, 0.27], "limiting_hop_bows_by_Å": 0.4}}, "structure": {"cell": {"a": 7.655, "b": 10.629, "c": 7.642}, "sites": [["Ca", "4a", 0, 0, 0], ["Ca", "4c", 0.25, 0.25, 0.25], ["Bi", "4b", 0, 0, 0.5], ["Bi", "4d", 0.25, 0.25, 0.75], ["O", "4e", 0, 0.25, 0.8531], ["O", "8h", 0, 0.0971, 0.2641], ["O", "16j", 0.2177, 0.1182, 0.5525]], "relaxed_in": "r²SCAN", "starting_structure": "a guess, made by putting other elements into another crystal's structure, and relaxing or resizing it with learned potentials"}, "ground_state": {"method": "r²SCAN", "program": "dft", "energy_above_hull_meV_per_atom": 0, "magnetic_order": "none"}, "notes_on_the_results": {"notes": ["In PET-MAD the perfect supercell is slightly unstable: relaxed from small random shifts, its atoms end up to 0.29 Å from their sites, and its energy falls by 1.5 meV per atom, or 0.13 eV in all. The hops are those of the distorted supercell, with one of each kind standing for the rest.", "As the potential relaxes it, without DFT, the vacancy is lowest at Ca2. It is 0.33 eV higher at Ca1.", "For comparison, r²SCAN by the DFT code puts the limiting saddle 1.41 eV above the same form of the vacancy, with the same correction for the cell's size, where HSE06 has 1.36.", "On the vacancy as r²SCAN had relaxed it, HSE06 found forces of 0.27 eV/Å (rms), and took 1 step, which moved atoms by up to 0.10 Å. On the saddle as r²SCAN had relaxed it, HSE06 found forces of 0.28 eV/Å (rms), and took 2 steps, which moved atoms by up to 0.09 Å.", "Of 4 candidate hops, the potential has a finished band for 2. Those with no finished band include one from Ca1 to Ca1, of 5.41 Å along ⟨101⟩, whose roughly relaxed middle lies at 3.72 eV.", "In the supercell the potential has 1.52 eV for the saddle that limits its own easiest path, and on the same structures, with no atom moved, a second potential, PET-OMat, has 1.31 eV.", "The remaining notes are on the crystal's structure and ground state.", "At its size, the gap in r²SCAN is typically 20 to 40% too narrow, by our tests, and can be under half the real one."]}, "run_times": {"this_property": ["HSE06 single point, 10 runs: from 14 s (22 atoms, 16 k-points) to 93 s (87 atoms, 1 k-point, charged cell) on 16 vCPUs (AMD EPYC), summing to 11 min.", "r²SCAN single point, 7 runs: from 9 s (22 atoms, 16 k-points) to 35 s (87 atoms, 1 k-point, charged cell) on 4 vCPUs (AMD EPYC), summing to 3.4 min.", "The learned potential PET-MAD, relaxations and nudged elastic bands for a vacancy's hops, then single points of the smaller cell in PET-OMat (87 atoms, at least 2 paths, minima and saddles relaxed again with 175 atoms): 3.9 min on 16 vCPUs (AMD EPYC).", "The learned potential PET-MAD, finite-difference Hessian to precondition DFT's steps, 3 runs (87 atoms): 82 s to 2.1 min each on 4 vCPUs (AMD EPYC), summing to 5.6 min.", "Together these used 4.6 vCPU-hours."]}}